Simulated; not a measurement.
{"formula": "Y2AlSn2", "space_group": "Immm", "property": "electric field gradients and quadrupole couplings", "method": {"name": "r²SCAN", "program": "dft", "known_error": "In our tests on 74 crystals, 83 quadrupole couplings of various elements lay typically 10% from the measured ones, and within 25% four times in five, though small ones can be far off."}, "notes": ["The gradients are for atoms at rest. Vzz is the tensor's principal value of largest size. A coupling is the size of eQVzz/h, for the isotope's tabulated quadrupole moment Q (Stone, IAEA, INDC(NDS)-0833, 2021).", "Spin–orbit coupling is left out, which can move the gradients at and beside Sn. In our tests it moved some heavy elements' by next to nothing, and Bi's in Bi₂Se₃ by over half."], "caution": "Some of these results are doubtful; see the notes after them.", "structure": {"cell": {"a": 4.268, "b": 6.597, "c": 9.023}, "sites": [["Y", "4i", 0, 0, 0.2842], ["Al", "2b", 0, 0.5, 0.5], ["Sn", "4g", 0, 0.2797, 0]], "relaxed_in": "r²SCAN", "starting_structure": "a guess, made by putting other elements into another crystal's structure, and relaxing or resizing it with learned potentials"}, "values": {"sites": {"Y": {"Vzz_1e21_V_per_m2": -2.42, "asymmetry": 0.49}, "Al": {"Vzz_1e21_V_per_m2": 2.06, "asymmetry": 0.92, "Vzz_axis": "along b", "isotope": "27Al", "quadrupole_coupling_size_MHz": 7.32, "highest_NQR_line_MHz": 1.96}, "Sn": {"Vzz_1e21_V_per_m2": 16.6, "asymmetry": 0.92}}}, "ground_state": {"method": "r²SCAN", "program": "dft", "energy_above_hull_meV_per_atom": 63, "magnetic_order": "none"}, "notes_on_the_results": {"notes": ["By Löwdin's projections, Al's p orbital along the axis of Vzz holds 0.64 electrons, and the two across it 0.82 each on average. These counts move charge from anions to cations, so they compare only between sites with like neighbours, and to about 0.03 electron. In our tests an imbalance of under 0.2 electron followed the gradient poorly.", "At Y and Sn, a coarser mesh of k-points may change the gradient by up to a quarter, or by 0.04 × 10²¹ V/m² where it is small.", "Where the asymmetry is near 1, Vzz's sign and axis say little."]}, "run_times": {"this_property": ["r²SCAN single point with electric field gradients (5 atoms, 3,200 k-points): 11 s on 16 vCPUs (AMD EPYC).", "r²SCAN single point with electric field gradients (5 atoms, 1,536 k-points): 16 s on 4 vCPUs (AMD EPYC).", "r²SCAN single point (5 atoms, 720 k-points): 16 s on 4 vCPUs (AMD EPYC).", "Together these used 5.1 vCPU-minutes."]}}